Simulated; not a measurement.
{"formula": "ZrRh6Ga5", "space_group": "Cmmm", "property": "Bader charges", "method": {"name": "r²SCAN, with Bader's analysis of the density", "program": "our DFT code", "known_error": "In our tests on over 100 crystals, our DFT code's and VASP's mean charges of an element differed by 0.01 e in the median, and by about 0.3 e at most, in perchlorates, where our DFT code's match a calculation with all the electrons."}, "notes": ["Sites are numbered by element in the order of the structure's list, and are given only where an element's atoms differ by 0.05 e or more.", "A Bader charge is not an oxidation state: in a salt it's usually smaller, and in an alloy it also counts how the atoms share the space.", "Our own script averages the atoms' charges, and gives any maximum of the density on a bond between two like atoms of a non-metal or metalloid to those atoms.", "Electrons between the atoms, as in an electride, count as an atom's unless the density has a maximum there."], "values": {"mean_charges_e": {"Zr": 1.71, "Rh": -0.75, "Ga": 0.56}, "charges_of_unlike_sites_e": {"Rh1": -0.82, "Rh2": -0.72, "Ga1": 0.59, "Ga2": 0.48, "Ga3": 0.63}, "mean_basin_volumes_Å3": {"Zr": 11.8, "Rh": 16.9, "Ga": 11.5}}, "structure": {"cell": {"a": 4.194, "b": 12.58, "c": 6.462}, "sites": [["Zr", "2a", 0, 0, 0], ["Rh", "4l", 0, 0.5, 0.2658], ["Rh", "8n", 0, 0.1702, 0.2565], ["Ga", "2d", 0, 0, 0.5], ["Ga", "4i", 0, 0.3323, 0], ["Ga", "4j", 0, 0.3348, 0.5]], "relaxed_in": "r²SCAN", "starting_structure": "a calculated one from the Alexandria database"}, "ground_state": {"method": "r²SCAN", "program": "our DFT code", "energy_above_hull_meV_per_atom": 7, "magnetic_order": "none"}, "run_times": {"this_property": ["Our DFT code, r²SCAN single point with Bader charges (12 atoms, 480 k-points): 28 s on 4 vCPUs (AMD EPYC)."]}}